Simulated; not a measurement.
{"material": "amorphous SiO₂/largely crystalline HfO₂ with an oxide layer of 75% Y and 25% Ge", "family": "dipole layers between amorphous silica and largely crystalline hafnia", "design": {"dopant": "Y", "codopant": "Ge", "share": 25}, "added_cations_1e14_per_cm2": {"Ge": 1.81, "Y": 5.44}, "method": "Learned potentials made this structure. NEP89 quenched the two films, and PET-MAD relaxed them, and then, with every mass set to 25 u, melted the middle of the stack at 5000 K, held it at 3200 K for 4.5 ps, cooled it to 1400 K in 9 ps and then to 100 K, and relaxed it. r²SCAN at 500 eV (PAW, Γ point, dipole correction) then relaxed it for up to 12 steps, towards 0.12 eV/Å. Atoms tagged 0 stayed where the potentials put them, and those tagged 2 moved as one body. The undoped stacks' and crystalline oxides' values were calculated beforehand in the DFT code, with the same PAW files. A threshold shift is the vacuum step of a blank, which is the same stack with a layer of HfO₂, less this stack's.", "check_against_measurements": "This method missed its check: for six elements, differences between mean shifts were 0.32 V off, where 0.25 was allowed and predicting no change gives 0.44. That supports a large change's direction, and not its size. The other quantities are unchecked. No measured shift was compared for Ge. Measured with Y alone, in other stacks: −0.14 V for 0.1 nm of its oxide, and −0.22 V for 0.7 nm (Zheng et al., IEEE Transactions on Electron Devices, 2022).", "limits": "There is no silicon channel, gate metal or fixed charge, and the layer was put at the interface by hand. The potentials have no explicit long-range electrostatics. PET-MAD's energies favour large dipoles more than r²SCAN's do, so it probably exaggerates differences between layers. The slab's free faces can set its gap. The melt's height is fixed by an assumed volume for each oxide, which the added thickness mostly repeats.", "note": "This is one small glass. Its step scatters from glass to glass by 0.6 to 1.2 V, depending on the layer, so only the mean of many is a prediction. A state's shares are as the DFT code divides it among the atoms, and another division would give other shares.", "zero_of_the_shifts": "The blank only adds HfO₂ to HfO₂, which should shift nothing, yet its vacuum step lies 0.26 ± 0.05 V from that of the stack with no layer, for an unknown cause. So the zero of these shifts is unsure by about that much, and those from the blank were mostly more negative than the measured ones.", "threshold_shift_of_all_cells_V": {"mean": -0.322, "standard_error": 0.075, "cells": 128, "mean_from_the_stack_with_no_layer": -0.057}, "r2SCAN": {"vacuum_step_hafnia_less_silica_eV": -0.953, "slab_gap_eV": 3.85, "highest_filled_state_shares": {"O": 0.94, "Si": 0.0, "Hf": 0.06, "Y": 0.0, "Ge": 0.0}, "lowest_empty_state_shares": {"O": 0.44, "Si": 0.01, "Hf": 0.48, "Y": 0.06, "Ge": 0.01}, "threshold_shift_V": -0.888, "largest_force_left_eV_per_angstrom": 0.108, "dopants": {"Ge": {"effective_coordination_number": 3.98, "oxygen_bond_angstrom": 1.761, "share_of_its_oxygens_on_Si": 0.12, "share_of_its_oxygens_on_Hf": 0.75}, "Y": {"effective_coordination_number": 4.46, "oxygen_bond_angstrom": 2.215, "share_of_its_oxygens_on_Si": 0.3, "share_of_its_oxygens_on_Hf": 0.7}}, "Si_O_Si_bridges": 43, "oxygens_on_one_Si": 10, "O_O_bonds": 0}, "structure_from_the_learned_potentials": {"cell_angstrom": [10.5, 10.5, 30.0], "elements": "O Si O Si O O Si Si O Si O Si O O O O Si O O O O Si Si O O O Si O O O O O Si O O O O Si O O O O Si O O Si Si Si O O O Si O O Si O O O O O O Si Si O O O O O Si Si Si Si O Hf O O Hf O O O Hf Hf O O O Hf O Hf O Hf O O Hf O O O O Hf O O O O O Hf Hf O O Hf Hf O O Hf Hf O Hf O O Hf O O O O O O O O Hf O Hf O Hf O O O O O O Hf O O O Hf Hf Hf O Y O O O Y O O Y O O Y Y O O O Ge O Ge O Y", "tags": "001110000111110001010111100110010101011101101011111100110110000000000011112222222112121111212222121111112121222222222121111222211122121211112111111111111111111111111", "positions_angstrom": [[10.264, 2.8, 5.728], [2.263, 7.018, 7.272], [4.37, 5.779, 12.666], [7.808, 2.51, 11.19], [3.737, 7.777, 11.138], [3.798, 2.827, 8.517], [10.419, 5.594, 7.767], [8.931, 3.667, 6.236], [3.517, 6.931, 6.269], [3.97, 7.362, 12.699], [4.318, 0.995, 10.353], [3.536, 2.418, 10.095], [7.21, 6.284, 15.496], [6.198, 9.578, 11.041], [2.628, 7.058, 8.852], [5.298, 7.05, 8.093], [6.586, 6.3, 8.685], [0.411, 1.942, 13.046], [7.691, 7.498, 8.75], [8.89, 6.227, 10.711], [1.378, 5.684, 7.089], [7.52, 0.511, 13.643], [6.5, 8.58, 12.304], [7.546, 4.099, 11.698], [0.406, 0.17, 11.188], [4.754, 1.205, 6.575], [3.985, 2.627, 6.912], [6.731, 1.675, 10.287], [7.96, 1.585, 12.507], [5.816, 10.239, 8.546], [1.142, 0.468, 6.358], [2.632, 7.556, 13.56], [9.658, 3.0, 8.798], [5.156, 8.361, 13.182], [2.437, 2.69, 6.364], [2.603, 0.563, 12.611], [10.167, 6.987, 8.544], [7.455, 5.694, 11.288], [4.097, 3.638, 11.033], [7.598, 9.393, 13.196], [7.506, 3.908, 5.45], [1.203, 8.116, 10.75], [5.783, 0.35, 10.06], [3.308, 9.922, 7.668], [3.929, 7.712, 20.263], [5.055, 7.336, 6.505], [0.442, 9.436, 10.183], [9.052, 7.424, 9.6], [6.307, 5.732, 10.159], [9.132, 2.548, 10.249], [9.389, 8.908, 10.117], [3.305, 4.688, 12.027], [1.452, 8.335, 6.764], [1.031, 9.946, 8.764], [2.435, 7.112, 10.435], [2.0, 2.202, 10.635], [5.306, 8.948, 6.282], [2.272, 5.626, 11.109], [7.134, 7.026, 12.257], [5.923, 6.235, 5.64], [10.247, 4.506, 8.95], [1.723, 9.815, 7.342], [6.281, 4.722, 6.211], [6.855, 5.044, 7.7], [4.933, 3.802, 6.283], [8.547, 2.899, 7.619], [9.44, 5.187, 6.546], [0.447, 2.175, 8.212], [0.943, 2.064, 6.643], [4.836, 10.209, 7.24], [1.385, 1.279, 11.868], [9.086, 2.665, 17.192], [0.417, 5.421, 20.947], [0.533, 6.221, 17.04], [0.694, 6.512, 24.487], [0.689, 8.954, 24.548], [9.444, 2.566, 24.125], [2.44, 6.561, 22.528], [4.19, 6.511, 24.485], [2.441, 1.314, 22.544], [2.44, 7.807, 24.117], [2.465, 2.181, 20.494], [7.491, 2.899, 16.848], [9.44, 9.286, 22.735], [6.041, 0.623, 18.773], [5.943, 2.566, 24.126], [4.015, 0.063, 20.945], [6.156, 1.68, 20.444], [2.135, 6.027, 18.403], [9.412, 4.239, 20.026], [5.938, 6.565, 22.527], [0.392, 9.255, 14.247], [0.693, 5.149, 23.01], [2.441, 4.032, 22.728], [7.692, 8.954, 24.55], [0.691, 3.711, 24.544], [7.67, 0.13, 20.882], [9.441, 7.81, 24.118], [6.325, 6.917, 18.573], [0.922, 0.19, 20.804], [2.408, 2.051, 18.424], [10.212, 5.728, 15.163], [4.415, 2.576, 20.453], [9.508, 1.013, 20.231], [4.191, 10.401, 23.026], [0.18, 2.68, 20.387], [9.444, 6.562, 22.531], [0.113, 0.745, 14.761], [7.692, 10.402, 23.028], [5.943, 4.037, 22.731], [7.692, 1.269, 24.503], [2.442, 2.564, 24.126], [0.691, 10.401, 23.027], [9.445, 4.032, 22.726], [7.694, 5.148, 23.007], [0.694, 1.267, 24.503], [4.189, 8.952, 24.546], [2.931, 4.099, 17.95], [4.192, 1.266, 24.502], [9.67, 6.281, 18.919], [1.86, 1.725, 15.305], [9.46, 4.033, 18.006], [9.259, 1.366, 18.201], [5.942, 9.29, 22.738], [7.695, 3.711, 24.541], [5.942, 1.318, 22.544], [5.94, 7.808, 24.117], [1.146, 7.876, 20.47], [9.661, 7.392, 20.502], [0.394, 10.411, 16.722], [4.191, 5.148, 23.009], [2.44, 9.287, 22.735], [7.63, 7.83, 20.715], [9.442, 1.313, 22.545], [2.724, 9.687, 18.372], [7.689, 6.514, 24.481], [7.803, 9.711, 17.099], [2.659, 9.273, 20.242], [7.666, 5.197, 20.806], [2.391, 4.087, 19.923], [4.19, 3.709, 24.542], [2.546, 0.573, 17.025], [2.469, 6.136, 20.378], [6.002, 6.438, 20.449], [2.605, 3.886, 13.226], [8.778, 7.338, 14.798], [7.991, 2.634, 20.239], [3.005, 9.815, 15.29], [6.061, 0.846, 14.247], [3.802, 1.124, 14.216], [9.425, 9.325, 19.22], [1.755, 7.482, 16.179], [6.463, 1.007, 16.62], [4.323, 1.275, 16.413], [1.63, 4.463, 16.498], [0.891, 3.844, 14.598], [6.73, 5.198, 17.168], [9.674, 7.871, 16.733], [9.946, 2.532, 15.821], [8.589, 0.549, 14.835], [1.911, 8.529, 14.827], [4.343, 5.338, 20.932], [9.546, 9.497, 17.426], [4.755, 4.438, 17.483], [7.015, 9.154, 19.118]]}, "structure_after_r2SCAN": {"cell_angstrom": [10.5, 10.5, 30.0], "elements": "O Si O Si O O Si Si O Si O Si O O O O Si O O O O Si Si O O O Si O O O O O Si O O O O Si O O O O Si O O Si Si Si O O O Si O O Si O O O O O O Si Si O O O O O Si Si Si Si O Hf O O Hf O O O Hf Hf O O O Hf O Hf O Hf O O Hf O O O O Hf O O O O O Hf Hf O O Hf Hf O O Hf Hf O Hf O O Hf O O O O O O O O Hf O Hf O Hf O O O O O O Hf O O O Hf Hf Hf O Y O O O Y O O Y O O Y Y O O O Ge O Ge O Y", "tags": "001110000111110001010111100110010101011101101011111100110110000000000011112222222112121111212222121111112121222222222121111222211122121211112111111111111111111111111", "positions_angstrom": [[10.264, 2.8, 5.728], [2.263, 7.018, 7.272], [4.513, 5.9, 12.615], [7.846, 2.56, 11.172], [3.8, 7.866, 11.097], [3.798, 2.827, 8.517], [10.419, 5.594, 7.767], [8.931, 3.667, 6.236], [3.517, 6.931, 6.269], [4.092, 7.486, 12.66], [4.385, 1.036, 10.369], [3.612, 2.461, 10.102], [7.584, 6.651, 15.358], [6.326, 9.673, 11.04], [2.628, 7.058, 8.852], [5.298, 7.05, 8.093], [6.586, 6.3, 8.685], [0.564, 2.077, 13.015], [7.691, 7.498, 8.75], [8.924, 6.234, 10.688], [1.378, 5.684, 7.089], [7.724, 0.591, 13.641], [6.64, 8.674, 12.303], [7.582, 4.138, 11.694], [0.532, 0.192, 11.216], [4.754, 1.205, 6.575], [3.985, 2.627, 6.912], [6.773, 1.741, 10.247], [8.074, 1.621, 12.448], [5.816, 10.239, 8.546], [1.142, 0.468, 6.358], [2.787, 7.714, 13.561], [9.658, 3.0, 8.798], [5.276, 8.482, 13.145], [2.437, 2.69, 6.364], [2.72, 0.657, 12.67], [10.167, 6.987, 8.544], [7.486, 5.74, 11.285], [4.215, 3.709, 10.977], [7.762, 9.469, 13.195], [7.506, 3.908, 5.45], [1.242, 8.129, 10.768], [5.846, 0.396, 10.047], [3.308, 9.922, 7.668], [4.396, 8.144, 20.18], [5.055, 7.336, 6.505], [0.485, 9.457, 10.208], [9.063, 7.448, 9.595], [6.33, 5.736, 10.159], [9.175, 2.565, 10.252], [9.43, 8.922, 10.134], [3.477, 4.766, 12.005], [1.452, 8.335, 6.764], [1.031, 9.946, 8.764], [2.495, 7.158, 10.441], [2.088, 2.25, 10.64], [5.306, 8.948, 6.282], [2.382, 5.68, 11.144], [7.196, 7.12, 12.174], [5.923, 6.235, 5.64], [10.247, 4.506, 8.95], [1.723, 9.815, 7.342], [6.281, 4.722, 6.211], [6.855, 5.044, 7.7], [4.933, 3.802, 6.283], [8.547, 2.899, 7.619], [9.44, 5.187, 6.546], [0.447, 2.175, 8.212], [0.943, 2.064, 6.643], [4.836, 10.209, 7.24], [1.504, 1.33, 11.882], [9.474, 3.038, 17.209], [0.961, 5.841, 20.931], [0.87, 6.468, 17.059], [1.234, 6.984, 24.47], [1.229, 9.426, 24.531], [9.984, 3.038, 24.109], [2.98, 7.033, 22.511], [4.73, 6.983, 24.468], [2.981, 1.786, 22.527], [2.98, 8.279, 24.1], [3.035, 2.589, 20.476], [7.872, 3.286, 16.912], [9.98, 9.758, 22.718], [6.514, 1.077, 18.77], [6.483, 3.038, 24.109], [4.497, 0.516, 20.913], [6.709, 2.145, 20.428], [2.525, 6.349, 18.374], [9.959, 4.666, 19.996], [6.478, 7.037, 22.51], [0.626, 9.446, 14.292], [1.233, 5.621, 22.993], [2.981, 4.504, 22.712], [8.232, 9.426, 24.533], [1.231, 4.183, 24.528], [8.189, 0.585, 20.859], [9.981, 8.282, 24.102], [6.828, 7.282, 18.542], [1.426, 0.622, 20.804], [2.895, 2.419, 18.408], [10.553, 5.994, 15.162], [4.977, 3.025, 20.439], [10.043, 1.454, 20.229], [4.731, 10.872, 23.009], [0.714, 3.115, 20.339], [9.984, 7.034, 22.514], [0.384, 0.972, 14.764], [8.232, 10.874, 23.012], [6.483, 4.508, 22.714], [8.232, 1.741, 24.486], [2.982, 3.036, 24.109], [1.231, 10.873, 23.01], [9.985, 4.504, 22.71], [8.234, 5.62, 22.991], [1.234, 1.739, 24.486], [4.729, 9.424, 24.53], [3.334, 4.46, 17.899], [4.732, 1.738, 24.485], [10.16, 6.646, 18.934], [2.134, 1.992, 15.289], [9.974, 4.421, 17.936], [9.73, 1.786, 18.235], [6.482, 9.762, 22.722], [8.235, 4.183, 24.524], [6.482, 1.79, 22.527], [6.48, 8.28, 24.1], [1.636, 8.294, 20.475], [10.159, 7.814, 20.491], [0.74, 10.698, 16.722], [4.731, 5.62, 22.992], [2.98, 9.759, 22.718], [8.11, 8.269, 20.711], [9.982, 1.785, 22.528], [3.106, 10.048, 18.362], [8.229, 6.986, 24.464], [8.212, 10.106, 17.15], [3.136, 9.691, 20.243], [8.242, 5.657, 20.814], [2.958, 4.485, 19.909], [4.73, 4.181, 24.525], [2.882, 0.912, 17.016], [2.985, 6.551, 20.331], [6.577, 6.825, 20.435], [2.886, 3.926, 13.232], [9.226, 7.671, 14.749], [8.527, 3.104, 20.236], [3.261, 10.084, 15.268], [6.295, 0.973, 14.271], [4.029, 1.386, 14.164], [9.899, 9.662, 19.223], [2.083, 7.751, 16.208], [6.806, 1.379, 16.609], [4.649, 1.55, 16.346], [1.986, 4.735, 16.474], [1.177, 4.089, 14.618], [7.068, 5.626, 17.057], [9.995, 8.136, 16.747], [10.212, 2.782, 15.779], [8.86, 0.695, 14.764], [2.19, 8.772, 14.838], [4.876, 5.805, 20.916], [9.93, 9.758, 17.434], [5.13, 4.791, 17.333], [7.447, 9.598, 19.16]]}, "run_times": ["melt and quench of 2 cells with the learned potential PET-MAD, 64 runs (165 atoms): 2,286 to 6,324 s each on 4 vCPUs (AMD EPYC, Intel Xeon).", "r²SCAN relaxation, 128 runs (165 atoms): 93 to 1,275 s each on 16 vCPUs (AMD EPYC, Intel Xeon).", "HSE06 single point, 4 runs (165 atoms): 415 to 929 s each on 16 vCPUs (AMD EPYC, Intel Xeon)."]}